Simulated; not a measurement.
{"formula": "FrK2PdF5", "space_group": "P4/mbm", "property": "band gap", "method": {"name": "HSE06, without phonons or spin–orbit coupling, but for the values that name the coupling", "program": "dft", "known_error": "We have no test on such crystals, and in our tests on nine compounds of Pd, Pt or Ir without moments, none an oxide, fluoride or chloride, HSE06 missed the measured gap by 0.3 eV on average, either way."}, "notes": ["If this gap lies between the filled and the empty d levels of Pd, excitations within that shell can absorb light far below it.", "The change that spin–orbit coupling makes to the gap is from HSE06 made self-consistent with it.", "The remaining notes are on the crystal's structure and ground state.", "Nearly all the compounds of Fr from which the hull is built are copies of like elements' compounds, so a missing competing phase is likelier than usual."], "structure": {"cell": {"a": 7.39, "c": 6.225}, "sites": [["Fr", "2a", 0, 0, 0], ["K", "4h", 0.1765, 0.6765, 0.5], ["Pd", "2d", 0, 0.5, 0], ["F", "2b", 0, 0, 0.5], ["F", "8k", 0.3703, 0.8703, 0.2286]], "relaxed_in": "r²SCAN", "starting_structure": "a guess, made by putting other elements into another crystal's structure, with its cell estimated from like compounds, by learned potentials and a fit to DFT's volumes"}, "values": {"band_gap_eV": 4.61, "gap_type": "direct", "valence_top_at": "A", "conduction_bottom_at": "A", "least_direct_gap_eV": 4.61, "band_gap_with_spin_orbit_eV": 4.49, "least_direct_gap_with_spin_orbit_eV": 4.49}, "ground_state": {"method": "r²SCAN", "program": "dft", "energy_above_hull_meV_per_atom": 0, "band_gap_eV": 2.75, "band_gap_with_spin_orbit_eV": 2.62, "magnetic_order": "none"}, "notes_on_the_results": {"notes": ["The conduction bands are as low at R, to within 0.01 eV."]}, "run_times": {"this_property": ["HSE06 single point with band energies, 2 runs (18 atoms): 13 s (3×3×3 k-mesh, bands at 4 k-points) and 17 s (36 k-points, bands at 6 k-points) on 32 vCPUs.", "HSE06+SOC single point with band energies (18 atoms, 3×3×3 k-mesh, bands at 4 k-points): 21 min on 16 vCPUs (Intel Xeon).", "Together these used 5.9 vCPU-hours."]}}